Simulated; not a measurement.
{"formula": "DyOsB2", "space_group": "Pnma", "property": "orbital make-up of the electronic states", "method": {"name": "r²SCAN, with Löwdin's projections of the states", "program": "our DFT code", "known_error": "In our tests on 61 crystals, our DFT code and VASP agreed within 0.05 eV on a centre and 1 point on a share nine times in ten, but another choice of orbitals often changes a share by 10 to 60% of itself, and typically moves a centre by 0.1 eV, or by 0.3 for an early metal's d and 0.7 for a metal's p."}, "notes": ["Our DFT code projects the states on free atoms' orbitals, made orthogonal by Löwdin's method, and our own script averages over energy, so counts and shares are approximate.", "A shell's centre is the mean energy of the middle 80% of its filled states, over all its element's atoms, and its marks are the means around their 10% and 90% points. Its count includes its share of the bonds, so a formally empty shell has one too.", "Energies are from the Fermi level, and states are counted down to −12 eV, or −17 for Dy 5d and B 2p. A shell may have gaps between its marks, so its centre is a mean and needn't be a level. Weight in a distant band can pull a mark far out, and the centre too.", "Densities of states are of both spins, and are converged to about 5%, except beside narrow peaks and in dips. Those at the Fermi level are averaged over about 0.1 eV, so beside a steep edge they take in its tail.", "The rest of the states lies in shells that aren't named, such as most elements' outer s, or in no orbital, as between the atoms. Most metals' empty p shells aren't projected on, so their neighbours' counts and shares take in part of that weight.", "The d shell of Dy is wide enough to take in part of the neighbours' states, so its weight in the filled states and at the Fermi level can be too high.", "These states are calculated without spin–orbit coupling, which would split Os 5d.", "The remaining notes are on the crystal's structure and ground state.", "Dy is calculated as trivalent, with its 4f electrons held in the core, so their moment and levels are left out. Its PAW file is pslibrary's, regenerated with an added f projector that was set by agreement with VASP.", "The ground state's values with spin–orbit coupling are our DFT code's without it, plus the changes that VASP finds in r²SCAN, since our DFT code can't add it with our PAW files that hold 4f electrons in the core."], "values": {"filled_shells": {"Dy 5d": {"electrons_per_atom": 2.2, "centre_eV": -3.13, "lower_mark_eV": -8.1, "upper_mark_eV": -0.7}, "Os 5d": {"electrons_per_atom": 6.8, "centre_eV": -3.18, "lower_mark_eV": -6.4, "upper_mark_eV": -0.9}, "B 2p": {"electrons_per_atom": 2.5, "centre_eV": -4.31, "lower_mark_eV": -8.7, "upper_mark_eV": -1.1}}, "states_at_the_fermi_level_per_eV_per_atom": 0.37, "mean_states_per_eV_per_atom_in_ranges_from_the_fermi_level": {"−1.5 to 0 eV": 0.45, "−0.3 to 0 eV": 0.5, "0 to 0.3 eV": 0.37, "0 to 1.5 eV": 0.23}, "shares_at_the_fermi_level_percent": {"Os 5d": 52, "B 2p": 26, "Dy 5d": 16, "the rest": 6}, "states_at_the_fermi_level_per_eV_per_atom_of_its_element": {"Dy 5d": 0.24, "Os 5d": 0.76, "B 2p": 0.19}}, "structure": {"cell": {"a": 5.871, "b": 5.299, "c": 6.364}, "sites": [["Dy", "4c", 0.0092, 0.25, 0.1647], ["Os", "4c", 0.1771, 0.25, 0.6806], ["B", "8d", 0.137, 0.5822, 0.4598]], "relaxed_in": "r²SCAN", "starting_structure": "a calculated one from the Materials Project"}, "ground_state": {"method": "r²SCAN", "program": "our DFT code", "energy_above_hull_meV_per_atom": 0, "magnetic_order_without_4f_moments": "none"}, "notes_on_the_results": {"notes": ["Within 1.5 eV of the Fermi level the density of states, per eV and atom and averaged over about 0.1 eV, is highest (0.72) at −1.05 eV. Within 1.5 eV of the Fermi level it is lowest (0.070) at +0.95 eV."]}, "run_times": {"this_property": ["Our DFT code, r²SCAN single point with density of states (16 atoms, 252 k-points, 1,573-point k-mesh for the density of states): 33 s on 16 vCPUs (AMD EPYC)."]}}